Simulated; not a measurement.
{"formula": "W0.75Cr0.25B", "space_group": "I4_1/amd", "property": "random alloy", "of": {"alloy": "W1-xCrxB", "x": 0.25}, "method": {"name": "r²SCAN on a special quasirandom cell of 64 atoms, at 0 K and without the entropy of mixing", "program": "The DFT code, and icet 4.0 for the arrangement", "known_error": "We have no test on such alloys, and in our tests on eight alloys of two metals, the mixing energy missed the measured or fitted one by 17 meV per atom on average, and by 48 in Cu–Au."}, "notes": ["The cell's spins were started in the antiferromagnetic order that was found for CrB. No other start was tried, so a lower state may exist, and a real alloy's spins may be disordered. The mixing energy is taken from each end member's own lowest state, which for WB has no moments.", "In our tests on metals, r²SCAN made strong magnets' moments 14% too large on average, and gave moments to many that have no magnetic order, which can also shift a mixing energy.", "The formation energy is relative to bcc W, antiferromagnetic bcc Cr and α-rhombohedral B.", "r²SCAN puts the magnetic metals Cr, Fe and Co too low in energy beside many of their compounds, so one that has been made can seem unstable, most of all where that element is among its competing phases. In our tests, the formation energies of CoSb, Co₂P, Zr₂Co, HfCo₂, FeGe, FeSi and Cr₃Si lay about 0.1 to 0.2 eV per atom above measured ones, but those of Pt's alloys with Cr or Fe (CrPt₃, FePt, FePt₃ and Fe₃Pt) lay about as far below."], "structure": {"origin_choice": 2, "cell": {"a": 3.09, "c": 16.66}, "sites": [[{"W": 0.75, "Cr": 0.25}, "8e", 0, 0.25, 0.0721], ["B", "8e", 0, 0.25, 0.2188]], "relaxed_in": "r²SCAN", "starting_structure": "one between the relaxed WB and CrB, both begun in the structure of WB, which is a measured one from the Crystallography Open Database"}, "values": {"mixing_energy_meV_per_atom": 7.4, "interaction_parameter_eV_per_shared_site": 0.079, "formation_energy_eV_per_atom": -0.383, "net_spin_moment_μB_per_atom": null, "mean_sizes_of_spin_moments_in_atomic_spheres_μB": {"Cr": 1.34}, "density_g_per_cm3": 13.5, "volume_Å3_per_atom": 9.94, "volume_above_vegards_law_percent": 1.6}, "ground_state": {"method": "r²SCAN", "program": "dft", "energy_above_hull_meV_per_atom": 12}, "notes_on_the_results": {"notes": ["Among measured and predicted phases the hull is of W3CrB4 (Pmm2), and lies 5 meV per atom below the end members in this structure, from which the mixing energy is taken.", "The mixing energy takes the end members on the cell's own k-points, and would be 7.3 meV per atom with them on their usual meshes. In our tests on small cells of metals, the k-points left errors of up to 4 meV per atom in the mixing energy.", "The cell's net moment of 0.03 μB per atom doesn't count as a value, since it depends on how this one arrangement shares the atoms between the two directions of spin.", "The structure is the supercell's average, in WB's symmetry, and the atoms lie up to 0.08 Å from its sites. A learned potential took the relaxation's first steps, and DFT finished it.", "The crystal lies 12 meV per atom above another structure of this formula, one built by analogy with a form of W₃MnB₄, in space group Pmm2. That structure has a formation energy of −0.395 eV per atom and 10.0 Å³ per atom, and is listed with 8 atoms in its primitive cell. On its own mesh of k-points, that structure's gap is zero in r²SCAN."]}, "run_times": {"this_property": ["r²SCAN single point, 5 runs (8 atoms): from 6 s (100 k-points, spin-polarised) to 9 s (1,024 k-points) on 4 vCPUs (AMD EPYC), summing to 36 s.", "r²SCAN relaxation (8 atoms, 576 k-points, 6 steps): 10 s on 4 vCPUs (AMD EPYC).", "r²SCAN single point with band energies (8 atoms, 675 k-points, bands at 255 k-points): 11 s on 4 vCPUs (AMD EPYC).", "r²SCAN single point with density of states (8 atoms, 243 k-points, 1,944-point k-mesh for the density of states): 8 s on 4 vCPUs (AMD EPYC).", "r²SCAN+SOC single point with density of states (8 atoms, 243 k-points, 1,944-point k-mesh for the density of states): 10 s on 16 vCPUs (AMD EPYC).", "The learned potential PET-OMat, first guess at the structure, which DFT may not use (8 atoms): 8 s on 4 vCPUs (AMD EPYC).", "r²SCAN single point, 14 runs: from 7 s (8 atoms, 576 k-points, light settings) to 22 s (8 atoms, 576 k-points, spin-polarised, light settings) on 4 vCPUs (Intel Xeon), summing to 3.4 min.", "r²SCAN single point, 10 runs: from 9 s (16 atoms, 288 k-points, spin-polarised, light settings) to 8.8 min (64 atoms, 150 k-points, spin-polarised) on 16 vCPUs (Intel Xeon), summing to 12 min.", "r²SCAN relaxation, 2 runs (8 atoms, 675 k-points, 6 steps): 12 to 14 s each on 4 vCPUs (Intel Xeon).", "r²SCAN relaxation, 6 runs (spin-polarised): from 10 s (8 atoms, 576 k-points, 9 steps) to 11 min (64 atoms, 72 k-points, 5 steps) on 16 vCPUs (Intel Xeon), summing to 14 min.", "r²SCAN single point with band energies (16 atoms, 800 k-points, bands at 442 k-points, spin-polarised): 76 s on 16 vCPUs (Intel Xeon).", "The learned potential PET-OMat, relaxations of the shaken end members, with the choice of their supercell (64 atoms): 15 s on 4 vCPUs (AMD EPYC).", "icet and the learned potential PET-OMat, search for a special quasirandom structure, and its relaxation to start DFT from (64 atoms): 41 s on 4 vCPUs (AMD EPYC).", "Together these used 7.8 vCPU-hours.", "Of these, the runs added for a random alloy's supercell (methods run: r²SCAN, a learned potential) used 7.7 vCPU-hours.", "A calculation may also rest on runs that weren't added for it.", "Its runs, timed or not, include those on its pure end members."]}}